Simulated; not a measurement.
{"formula": "LiAlH4", "space_group": "P2_1/c", "property": "lattice thermal conductivity", "of": {"temperature_K": 600}, "method": {"name": "the phonons' Boltzmann equation with three-phonon, four-phonon and isotope scattering, and wave-like tunnelling between branches, on forces from r²SCAN", "program": "The DFT code, phono3py 4.13 and FourPhonon 1.3, with our own scripts for the force constants", "known_error": "In our tests near 300 K, some in PBEsol, crystals that were too anharmonic for this method or had imaginary modes came out at 0.3 to 4 times the measured value."}, "notes": ["An element's sites are numbered in the order in which the structure lists them.", "Wavevectors q are in the reciprocal axes of the conventional cell.", "The remaining notes are on the crystal's structure and ground state.", "A real form can lie above another if it is made at high pressure or temperature. DFT can also misrank two forms, as r²SCAN puts rutile above anatase, and hcp Co above bcc.", "The gap in r²SCAN is typically 20 to 30% too narrow, by our tests."], "caution": "Some of these results are doubtful; see the notes after them.", "values": {"conductivity_W_per_m_K": null}, "structure": {"cell": {"a": 4.81, "b": 7.787, "c": 7.768, "beta": 112.1}, "sites": [["Li", "4e", 0.0745, 0.0357, 0.3263], ["Al", "4e", 0.3586, 0.7017, 0.5684], ["H", "4e", 0.1424, 0.6287, 0.0222], ["H", "4e", 0.2571, 0.5817, 0.3857], ["H", "4e", 0.2982, 0.2365, 0.373], ["H", "4e", 0.3217, 0.599, 0.7391]], "relaxed_in": "r²SCAN", "starting_structure": "a measured one, of the deuterated compound, from the Crystallography Open Database"}, "ground_state": {"method": "r²SCAN", "program": "dft", "energy_above_hull_meV_per_atom": 28, "magnetic_order": "none"}, "notes_on_the_results": {"notes": ["The conductivity isn't settled, since in displacements as large as thermal motion's at 600 K the cubic forces are 31.3% of the harmonic ones, and we trust force constants of the lattice at rest only up to 30%. The fitted force constants give no imaginary phonon.", "Its phonons' widths are on average 30.7% of their frequencies, counting none as over 100%, where we trust this perturbation theory only up to 8%. Without four-phonon scattering, whose calculated rates are unsure once they are so high, the mean width would be 11.1%. The solution itself came to 1.44 W/(m K), as a mean over directions. That and the figures below may be far off, and count as no values. In our tests, crystals that were too anharmonic mostly came out at 0.4 to 0.9 times their measured conductivities, but CuI at 4 times. The force constants were fitted to the forces in 70 randomly displaced supercells, with Born charges found by perturbation theory with r²SCAN.", "By direction, the solution came to 1.48 W/(m K) along a, 1.23 along b and 1.69 along c, and its principal values are 1.23, 1.39 and 1.70. The lowest lies along b.", "The heat capacity is 2.71 MJ/(m³ K). In displacements as large as classical thermal motion's, the cubic forces are 31% of the harmonic ones. The strongest bonds set that figure, which says little of a loosely held atom. Over all the modes, most of which carry little heat, the phonons' widths are on average 30.7% of their frequencies, and would be 11.1% without four-phonon scattering. Four-phonon collisions make 51% of the scattering of those that carry the heat.", "Half of the heat is carried by phonons below 60 cm⁻¹, and nine tenths below 243, in a spectrum that reaches 1927 and whose widest gap runs from 997 to 1702. Half is carried by free paths of over 3.6 nm, in modes that hold 0.57% of the heat capacity. Half is carried by phonons that are faster than 3.1 km/s, and half by those that live longer than 0.98 ps. These medians follow whichever modes still carry the heat, so more scattering can raise them.", "By frequency, in steps of 100 cm⁻¹ from zero, the shares of the heat are 74, 15, 3, 1, 0, 1 and 1%, with 5% above 700. By branch, counted from the lowest at each wavevector, the first 6 carry 21, 26, 26, 4, 3 and 2%, and the other 66 together 20%.", "These are the 8 modes with the largest shares of the heat on this mesh of 225 wavevectors, each with its number of equivalent wavevectors, its frequency, speed and lifetime, and their joint share: branch 3 at q = (0, 0, 1/5), ×2, 52 cm⁻¹, 5.7 km/s, 2.6 ps, 5.4%; branch 3 at q = (1/9, 0, 0), ×2, 44 cm⁻¹, 5.2 km/s, 2.8 ps, 4.3%; branch 2 at q = (1/9, 0, 0), ×2, 28 cm⁻¹, 3.2 km/s, 6.1 ps, 3.8%; branch 3 at q = (1/9, 0, −1/5), ×2, 60 cm⁻¹, 5.8 km/s, 1.7 ps, 3.6%; branch 2 at q = (0, 1/5, 0), ×2, 30 cm⁻¹, 3.4 km/s, 3.7 ps, 2.7%; branch 3 at q = (0, 1/5, 1/5), ×4, 70 cm⁻¹, 4.9 km/s, 0.97 ps, 2.5%; branch 2 at q = (1/9, 1/5, 0), ×4, 41 cm⁻¹, 3.3 km/s, 2.1 ps, 2.5%; branch 1 at q = (0, 0, 1/5), ×2, 32 cm⁻¹, 3.2 km/s, 3.4 ps, 2.4%. The modes nearest Γ also stand for the longer waves that the mesh misses, so their shares, and those of the lowest frequencies, depend on the mesh. The four-phonon rates are sampled at random, so the lifetime and share of a mode that is scattered mostly that way can be far off.", "It would be 36% higher without four-phonon scattering, the same with one isotope of each element, and the same by relaxation times, which treat every collision as resisting the flow. Tunnelling between modes gives 73% of it, or 1.0 W/(m K), which is left out of the shares of the heat above. Our own correction for the longest sound waves, which phono3py's mesh samples poorly, gives 5% of the conductivity. In grains of 100 nm, whose walls scatter every phonon, it is 1.41 W/(m K), or 98% as much. That includes 1.0 W/(m K) of tunnelling, which was calculated again with the walls' scattering added to the modes' widths. Of the heat in those grains, tunnelling aside, half is carried below 60 cm⁻¹ and nine tenths below 256, and the lowest three branches carry 70%. With tunnelling, the conductivity within such a grain is 1.45 W/(m K) along a, 1.22 along b and 1.66 along c. Tunnelling isn't calculated again for the mean values without four-phonon scattering and with one isotope of each element, but is held at 1.0 W/(m K).", "By the fitted force constants, the lowest optical mode at Γ is 104 cm⁻¹, with 75% of its kinetic energy on Al, 13% on H and 12% on Li; and the lowest mode of the waves that double the cell, at q = (1/2, 0, 0), is 41 cm⁻¹, with 52% of its kinetic energy on Al and 42% on H (20% on H2 and 17% on H4). A mode can be low because its atoms are heavy, so these shares needn't show which atom is held most loosely.", "At 600 K its phonons are strongly damped. Heat then also shifts their frequencies, which is left out, and can change the value by a third or more. The widths and the four-phonon share may be too high, and the conductivity too low, since the crystal has stiff bonds, with phonons up to 1927 cm⁻¹, and where such bonds swing, as in a molecular ion, this method can overstate four-phonon scattering. Hydrogen's zero-point motion is large, and its effect on the force constants is left out. In our test, r²SCAN gave LiH 1.5 times its measured conductivity, and NaH 3 times a pressed pellet's.", "In its harmonic spectrum, by frozen waves, a mode at Γ or on the zone's boundary is too soft, beside the calculation's noise, to be sure of its frequency or that it's real.", "The remaining notes are on the crystal's structure and ground state.", "The crystal lies 28 meV per atom above another structure of this formula, one from our own calculations in space group P2_1/c too but with its atoms arranged differently."]}, "run_times": {"this_property": ["Drawing of randomly displaced supercells: 3 s on 4 vCPUs (AMD EPYC).", "r²SCAN single point, 74 runs: from 6 s (72 atoms, 2×2×2 k-mesh) to 14 s (120 atoms, 12 k-points) on 16 vCPUs (AMD EPYC), summing to 11 min.", "r²SCAN DFPT permittivity and Born charges with their ground state (24 atoms, 45 k-points, further k-points of its own for the field's response): 9 s on 16 vCPUs (AMD EPYC).", "phono3py and FourPhonon, phonon Boltzmann transport with three-phonon scattering and randomly sampled four-phonon processes, after a fit of force constants to given forces (24 atoms, 225 three-phonon q-points): 4.1 min on 16 vCPUs (Intel Xeon).", "Together these used 4.0 vCPU-hours."]}}